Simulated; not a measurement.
{"formula": "SrCeO2I", "space_group": "Cmcm", "property": "relaxed structure and formation energy", "method": {"name": "r²SCAN+U (U = 1 eV on Ce)", "program": "dft", "known_error": "On oxides and halides of Ce and uranium in our tests, it missed measured formation enthalpies by 0.04 eV per atom on average."}, "notes": ["A learned potential took the relaxation's first steps, and DFT finished it. No distortion of lower symmetry was looked for, except any that an order of spins or orbitals brings, so the crystal may be unstable against one.", "The values with spin–orbit coupling rest on a further run, with no atom moved and the spins started along c. All the others leave it out.", "The hull is built from a list of measured and predicted phases of these elements, in the same method. Most of those were relaxed by a learned potential and then loosely by DFT, which in a few left the potential's cell as it was.", "The energies of the metals with a U, and of O₂, F₂ and Cl₂, each have a shift that is fitted to measured formation enthalpies.", "The electrons with a U may settle in several states, and this is the lowest that a search found in this cell. The moment on Ce is the spin alone, without the orbital moment, which opposes the spin and is usually larger.", "The formation energy isn't corrected for spin–orbit coupling.", "In our tests on UO₂, CeO₂ and CeF₃, the gap in r²SCAN+U was about 1 to 3 eV too narrow (against the measured gaps in Chen and Kaltsoyannis, J. Phys. Chem. C 126, 11426, 2022; Lukens et al., Chemical Science, 2023; and Itoh et al., Journal of Luminescence, 2009).", "r²SCAN+U can choose the wrong magnetic order, or give one to a crystal that really has none."], "caution": "Some of these results are doubtful; see the notes after them.", "structure": {"cell": {"a": 5.989, "b": 13.648, "c": 5.955}, "sites": [["Sr", "4c", 0, 0.0826, 0.25], ["Ce", "4c", 0, 0.4262, 0.25], ["O", "8e", 0.2643, 0, 0], ["I", "4c", 0, 0.7521, 0.25]], "relaxed_in": "r²SCAN+U (U = 1 eV on Ce)", "before_relaxation": {"source": "a calculated one, made by putting other elements into a structure from the Materials Project or the Crystallography Open Database and relaxing it with the learned potential PET-OMat", "space_group": "Cmcm", "cell": {"a": 5.975, "b": 13.765, "c": 5.962}, "sites": [["Sr", "4c", 0, 0.0851, 0.25], ["Ce", "4c", 0, 0.4275, 0.25], ["O", "8e", 0.2663, 0, 0], ["I", "4c", 0, 0.7537, 0.25]]}}, "values": {"formation_energy_eV_per_atom": -3.128, "energy_above_hull_meV_per_atom": 0, "band_gap_eV": 1.09, "gap_is_direct": true, "least_direct_gap_eV": 1.09, "density_g_per_cm3": 5.28, "volume_Å3_per_atom": 24.34, "magnetic_order": "ferromagnetic", "kind_of_order_is_decided_in_this_method": false, "net_moment_μB_per_formula_unit": 1.0, "band_gap_with_spin_orbit_eV": 1.04, "dimensions_of_bonding": 3, "is_polar": false, "nearest_neighbours_Å": {"Ce–O": 2.29, "Sr–O": 2.45, "Sr–I": 3.74}, "neighbours": {"Sr": "4 O at 2.45 Å, 2 Ce at 3.68 Å, 2 Sr at 3.73 Å and 4 I (2 at 3.74 and 2 at 3.78 Å) [SrO₄I₄ square antiprism; 1 more I at 4.51 Å]", "Ce": "4 O at 2.29 Å, 2 Ce at 3.60 Å, 2 Sr at 3.68 Å and 4 I (2 at 3.82 and 2 at 3.84 Å) [CeO₄I₄ square antiprism; 1 more I at 4.45 Å]", "O": "2 Ce at 2.29 Å and 2 Sr at 2.45 Å", "I": "4 Sr (2 at 3.74 and 2 at 3.78 Å) and 4 Ce (2 at 3.82 and 2 at 3.84 Å)"}, "lowest_mixture_of_other_formulas": [{"formula": "Ce2O3", "space_group": "Ia-3", "share_of_atoms": 0.5, "formation_energy_eV_per_atom": -3.795, "structure_is_from": "the Materials Project"}, {"formula": "Sr2OI2", "space_group": "Ibam", "share_of_atoms": 0.5, "formation_energy_eV_per_atom": -2.434, "structure_is_from": "the Materials Project"}], "energy_above_that_mixture_meV_per_atom": -13}, "notes_on_the_results": {"notes": ["Through its 4 O and 4 I, Sr shares faces with 5 Ce, edges with 6 Sr and 2 Ce, and corners with 4 Sr and 4 Ce. Through its 4 O and 4 I, Ce shares faces with 5 Sr, edges with 2 Sr and 6 Ce, and corners with 4 Sr and 4 Ce.", "The formation energy is relative to fcc Sr (ferromagnetic in r²SCAN, unlike the real metal; the moments lower that metal by about 8 meV per Sr atom), Ce's fitted energy, O₂'s fitted energy and solid I₂.", "Another structure of this formula, one from Alexandria in space group P2_1/m, lies 7 meV per atom above the crystal.", "The magnetic order is undecided, since the lowest states are too close to rank with confidence.", "Occupations of the f shells' natural orbitals, out of 1 for each spin, with U = 1 eV on Ce: Ce, majority 0.98, 0.04, 0.03 × 2, 0.01 × 3 and minority 0.03 × 2, 0.02, 0.01 × 4.", "The band gap is direct, at the zone-boundary point k = (0, 1, 0). Both edges of the gap belong to the majority spin. Here k is in the reciprocal axes of the conventional cell."]}, "run_times": {"relaxation_and_ground_state": ["r²SCAN+U single point, 16 runs: from 16 s (10 atoms, 24 k-points, spin-polarised, light settings) to 6.1 min (20 atoms, 18 k-points, spin-polarised, light settings) on 4 vCPUs, summing to 25 min.", "r²SCAN+U single point (20 atoms, 18 k-points, spin-polarised, light settings): 55 s on 16 vCPUs (Intel Xeon).", "r²SCAN+U search for the lowest filling of the orbitals, 2 runs (10 atoms, 3×3×3 k-mesh, spin-polarised, light settings): 2.1 to 5.5 min each on 4 vCPUs (Intel Xeon).", "r²SCAN+U relaxation, with its SCF unconverged, 5 runs (spin-polarised): from 2.2 min (10 atoms, 96 k-points) to 5.1 min (20 atoms, 96 k-points) on 16 vCPUs (Intel Xeon), summing to 17 min.", "r²SCAN+U relaxation, 4 runs (10 atoms, spin-polarised): from 4.7 min (96 k-points, 8 steps) to 8.2 min (192 k-points, 2 steps) on 16 vCPUs, summing to 26 min.", "r²SCAN+U relaxation (20 atoms, 96 k-points, spin-polarised, 2 steps): 7.5 min on 32 vCPUs (AMD EPYC).", "r²SCAN+U single point with band energies, 2 runs (10 atoms, 192 k-points, spin-polarised): 66 s (bands at 64 k-points) and 72 s (bands at 4 k-points) on 16 vCPUs (Intel Xeon).", "r²SCAN+U single point with band energies (10 atoms, 36 k-points, bands at 12 k-points, spin-polarised): 36 s on 4 vCPUs (AMD EPYC).", "r²SCAN+U+SOC single point with band energies (10 atoms, 36 k-points, bands at 12 k-points): 1.9 min on 16 vCPUs (Intel Xeon).", "Together these used 19 vCPU-hours."]}}